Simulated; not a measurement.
{"formula": "C16H16Cl2O2Sn", "space_group": "Cc", "property": "effective masses", "method": {"name": "r²SCAN+rVV10 without spin–orbit coupling or phonons, as the bare bands' conductivity masses, averaged over each edge's carriers at 300 K", "program": "The DFT code and BoltzTraP2 26.3.1"}, "notes": ["A carrier's mass is the harmonic mean over directions.", "The distance to the next band is the least at one k-point, among the states within 0.1 eV of the edge.", "A density-of-states mass gives the effective density of states at 300 K, and can lie under the conductivity mass where a band isn't parabolic.", "Values are capped at 50 mₑ. A heavier mass is only rough, and the interpolation's noise can make it far too light.", "Coordinates of k are in the reciprocal axes of the conventional cell.", "The remaining notes are on the crystal's structure and ground state.", "The gap in r²SCAN+rVV10 is typically 20 to 30% too narrow, by our tests."], "caution": "Some of these results are doubtful; see the notes after them.", "values": {"electron_mass_mₑ": "over 50", "electron_masses_by_direction_mₑ": {"at 10° from a": 44, "along b": 46, "at 10° from the normal to the ab plane": "over 50"}, "electron_density_of_states_mass_mₑ": 19, "effective_density_of_conduction_states_at_300_K_per_cm3": 2.1e+21, "conduction_bottom_at": "zone-boundary point k = (0.5, 0.5, −0.5)", "distance_to_the_next_conduction_band_eV": 0.0, "hole_mass_mₑ": 16, "hole_masses_by_direction_mₑ": {"at 20° from [10−1]": 8.2, "along b": 28, "at 14° from [101]": 37}, "hole_density_of_states_mass_mₑ": 10, "effective_density_of_valence_states_at_300_K_per_cm3": 7.9e+20, "valence_top_at": "zone-boundary point k = (1, 0, 0)", "distance_to_the_next_valence_band_eV": 0.0}, "structure": {"cell": {"a": 12.336, "b": 11.811, "c": 11.208, "beta": 92.93}, "sites": [["Sn", "4a", -0.0011, 0.0446, -0.001], ["H", "4a", 0.0022, 0.4672, 0.7009], ["H", "4a", 0.1018, 0.1293, 0.6934], ["H", "4a", 0.1491, 0.1864, 0.4002], ["H", "4a", 0.1459, 0.266, 0.9851], ["H", "4a", 0.1463, 0.4373, 0.859], ["H", "4a", 0.1842, 0.4861, 0.5888], ["H", "4a", 0.2311, 0.0639, 0.9069], ["H", "4a", 0.2559, 0.3683, 0.538], ["H", "4a", 0.2827, 0.2108, 0.7389], ["H", "4a", 0.2927, 0.4282, 0.678], ["H", "4a", 0.3136, 0.4449, 0.9391], ["H", "4a", 0.3575, 0.3944, 0.0808], ["H", "4a", 0.3561, 0.1745, 0.1682], ["H", "4a", 0.3591, 0.3501, 0.2882], ["H", "4a", 0.4114, 0.019, 0.4537], ["H", "4a", 0.4376, 0.1575, 0.6181], ["C", "4a", 0.0029, 0.1948, 0.8944], ["C", "4a", 0.0026, 0.3909, 0.7545], ["C", "4a", 0.0258, 0.136, 0.2654], ["C", "4a", 0.0836, 0.2255, 0.3458], ["C", "4a", 0.0834, 0.2768, 0.9141], ["C", "4a", 0.0837, 0.3738, 0.8435], ["C", "4a", 0.1535, 0.0258, 0.5476], ["C", "4a", 0.1692, 0.1035, 0.6411], ["C", "4a", 0.2418, 0.0048, 0.9809], ["C", "4a", 0.2715, 0.1498, 0.6669], ["C", "4a", 0.2652, 0.4484, 0.5863], ["C", "4a", 0.3438, 0.0419, 0.5068], ["C", "4a", 0.3435, 0.4713, 0.0283], ["C", "4a", 0.3586, 0.1196, 0.5995], ["C", "4a", 0.4208, 0.189, 0.2359], ["C", "4a", 0.4221, 0.2872, 0.3046], ["O", "4a", 0.0131, 0.1596, 0.1566], ["O", "4a", 0.4962, 0.4532, 0.8136], ["Cl", "4a", 0.1406, 0.3365, 0.263], ["Cl", "4a", 0.4891, 0.2206, 0.9467]], "relaxed_in": "r²SCAN+rVV10", "starting_structure": "a measured one from the Crystallography Open Database"}, "ground_state": {"method": "r²SCAN+rVV10", "program": "dft", "energy_above_hull_meV_per_atom": 239, "magnetic_order": "none"}, "notes_on_the_results": {"notes": ["Electrons, whose edge lies at the zone-boundary point k = (0.5, 0.5, −0.5): 43.5 mₑ at 10° from a, 46.3 along b and 130 at 10° from the normal to the ab plane, with a harmonic mean of 57. Their density-of-states mass, with all bands and valleys, is 18.9 mₑ. At the edge's own wavevector, the next band lies 0.06 eV higher. Among the states within 0.1 eV of the edge, that vertical distance falls to zero."], "on_the_method": {"known_error": "We have no test on bands as narrow as its electrons' and holes', whose masses depend strongly on the functional, and whose real carriers often hop as small polarons."}}, "run_times": {"this_property": ["r²SCAN+rVV10 single point with band energies, 6 runs (74 atoms, 16 k-points): from 19 s (bands at 2 k-points) to 4.0 min (bands at 320 k-points) on 16 vCPUs (AMD EPYC), summing to 12 min.", "BoltzTraP2, band interpolation and Boltzmann transport (74 atoms, 12 bands, 185 irreducible k-points): 3 s on 4 vCPUs (AMD EPYC).", "Together these used 3.2 vCPU-hours."]}}